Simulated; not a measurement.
{"formula": "Co2(TeO3)F2", "space_group": "Pnma", "property": "electronic permittivity and Born charges", "method": {"name": "HSE06 perturbation theory, with the ions held, on the structure from r²SCAN+U (U = 2.3 eV on Co), in its magnetic order", "program": "dft", "known_error": "In our tests of HSE06 on 15 magnetic insulators, beside four in which it gave no value or didn't finish, the electronic permittivity was typically 6% from the measured one, and no crystal's mean error was much over 10%, except in two compounds of Eu, whose values were 20 and 51% too high."}, "notes": ["The indices and the reflectance, at normal incidence, hold well below the gap and above the vibrations, and the polarisability is by Clausius and Mossotti's relation. A single permittivity is a mean over directions, and the single index and the reflectance follow from the mean electronic permittivity. The principal indices are listed lowest first, and the birefringence is their spread.", "Tensors have x along a and y in the plane of a and b, and a Born tensor is that of the atom at its site's listed position, with a row for each direction of the field. An element's sites are numbered in the structure's order.", "The structure's stability wasn't tested in HSE06.", "The values leave out spin–orbit coupling.", "The remaining notes are on the crystal's structure and ground state.", "In our tests on oxides, the gap in r²SCAN with a U missed measured ones by 0.5 eV on average, and was about as often too wide as too narrow.", "r²SCAN+U can choose the wrong magnetic order, or give one to a crystal that really has none."], "structure": {"cell": {"a": 7.444, "b": 10.227, "c": 5.291}, "sites": [["Co", "8d", 0.0866, 0.0666, 0.2422], ["Te", "4c", 0.3013, 0.25, 0.6817], ["O", "4c", 0.1467, 0.25, 0.3935], ["O", "8d", 0.0407, 0.6166, 0.0842], ["F", "8d", 0.1619, 0.5419, 0.5752]], "relaxed_in": "r²SCAN+U (U = 2.3 eV on Co)", "starting_structure": "a measured one from the Crystallography Open Database"}, "values": {"electronic_permittivity": 3.47, "refractive_index": 1.86, "principal_refractive_indices": [1.801, 1.882, 1.907], "birefringence": 0.106, "reflectance_below_the_gap": 0.091, "electronic_polarisability_Å3_per_formula_unit": 10.9, "electronic_permittivity_tensor": [[3.54, 0, 0], [0, 3.64, 0], [0, 0, 3.24]], "born_charges_e": [{"site": "Co", "mean": 2.36, "tensor": [[2.21, 0.29, 0.12], [0.08, 2.53, -0.06], [-0.12, 0.22, 2.34]]}, {"site": "Te", "mean": 3.34, "tensor": [[3.88, 0, 0.25], [0, 3.5, 0], [0.26, 0, 2.64]]}, {"site": "O1", "mean": -1.74, "tensor": [[-1.72, 0, -1.11], [0, -1.56, 0], [-0.38, 0, -1.95]]}, {"site": "O2", "mean": -1.84, "tensor": [[-1.81, -0.48, -0.5], [-0.67, -2.34, -0.51], [-0.07, -0.04, -1.36]]}, {"site": "F", "mean": -1.32, "tensor": [[-1.48, 0.05, -0.07], [-0.02, -1.16, -0.1], [-0.04, -0.06, -1.32]]}]}, "ground_state": {"method": "r²SCAN+U", "program": "dft", "energy_above_hull_meV_per_atom": 0, "magnetic_order": "antiferromagnetic"}, "run_times": {"this_property": ["HSE06 single point (32 atoms, 8 k-points, spin-polarised): 6.3 min on 16 vCPUs (AMD EPYC).", "HSE06 DFPT permittivity and Born charges with their ground state (32 atoms, 8 k-points, spin-polarised): 34 min on 32 vCPUs (AMD EPYC).", "Together these used 20 vCPU-hours."]}}